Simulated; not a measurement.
{"formula": "Sr6Ru3O14", "space_group": "P3", "property": "electric field gradients and quadrupole couplings", "method": {"name": "r²SCAN", "program": "dft", "known_error": "In our tests on 74 crystals, none a known magnet or with a U, 83 quadrupole couplings lay typically 10% from the measured ones, but small ones can be far off, and in four salts with nearly degenerate d orbitals Fe's Mössbauer splittings were mostly 1.6 to 3 times too large."}, "notes": ["The gradients are for atoms at rest. Vzz is the tensor's principal value of largest size. A coupling is the size of eQVzz/h, for the isotope's tabulated quadrupole moment Q (Stone, IAEA, INDC(NDS)-0833, 2021). A site's number counts its element's sites in the structure's order.", "The remaining notes are on the crystal's structure and ground state.", "r²SCAN can choose the wrong magnetic order, or give one to a crystal that really has none."], "caution": "Some of these results are doubtful; see the notes after them.", "structure": {"cell": {"a": 8.83, "c": 5.289}, "sites": [["Sr", "3d", 0.0058, 0.4467, 0], ["Sr", "3d", 0.2982, 0.2111, 0.4626], ["Ru", "1a", 0, 0, 0.0145], ["Ru", "1b", "1/3", "2/3", 0.5598], ["Ru", "1c", "2/3", "1/3", 0.6524], ["O", "1a", 0, 0, 0.6785], ["O", "1b", "1/3", "2/3", 0.224], ["O", "3d", 0.0636, 0.2077, 0.1753], ["O", "3d", 0.2004, 0.743, 0.7002], ["O", "3d", 0.4549, 0.2598, 0.8645], ["O", "3d", 0.5258, 0.1204, 0.4465]], "relaxed_in": "r²SCAN", "starting_structure": "a calculated one from the Alexandria database"}, "values": {"sites": {"Sr1": {"Vzz_1e21_V_per_m2": 5.85, "asymmetry": 0.94, "isotope": "87Sr", "quadrupole_coupling_size_MHz": 43.2, "highest_NQR_line_MHz": 6.65}, "Sr2": {"Vzz_1e21_V_per_m2": -11.0, "asymmetry": 0.49, "isotope": "87Sr", "quadrupole_coupling_size_MHz": 81.0, "highest_NQR_line_MHz": 13.2}, "Ru1": {"Vzz_1e21_V_per_m2": 11.3, "asymmetry": 0.99, "isotope": "101Ru", "quadrupole_coupling_size_MHz": 126, "highest_NQR_line_MHz": 33.4}, "Ru2": {"Vzz_1e21_V_per_m2": -1.37, "asymmetry": 0.32, "isotope": "101Ru", "quadrupole_coupling_size_MHz": 15.2, "highest_NQR_line_MHz": 4.49}, "Ru3": {"Vzz_1e21_V_per_m2": 1.42, "asymmetry": 0.36, "isotope": "101Ru", "quadrupole_coupling_size_MHz": 15.8, "highest_NQR_line_MHz": 4.64}, "O1": {"Vzz_1e21_V_per_m2": 7.0, "asymmetry": 0.3, "Vzz_axis": "towards a neighbouring Ru", "isotope": "17O", "quadrupole_coupling_size_MHz": 4.33, "highest_NQR_line_MHz": 1.28}, "O2": {"Vzz_1e21_V_per_m2": 8.09, "asymmetry": 0.01, "Vzz_axis": "along c (towards a neighbouring Ru)", "isotope": "17O", "quadrupole_coupling_size_MHz": 5.01, "highest_NQR_line_MHz": 1.5}, "O3": {"Vzz_1e21_V_per_m2": 11.9, "asymmetry": 0.71, "Vzz_axis": "towards a neighbouring Ru", "isotope": "17O", "quadrupole_coupling_size_MHz": 7.35, "highest_NQR_line_MHz": 2.04}, "O4": {"Vzz_1e21_V_per_m2": 10.1, "asymmetry": 0.18, "Vzz_axis": "towards a neighbouring Ru", "isotope": "17O", "quadrupole_coupling_size_MHz": 6.23, "highest_NQR_line_MHz": 1.86}, "O5": {"Vzz_1e21_V_per_m2": 7.75, "asymmetry": 0.1, "Vzz_axis": "towards a neighbouring Ru", "isotope": "17O", "quadrupole_coupling_size_MHz": 4.8, "highest_NQR_line_MHz": 1.44}, "O6": {"Vzz_1e21_V_per_m2": 7.12, "asymmetry": 0.06, "Vzz_axis": "towards a neighbouring Ru", "isotope": "17O", "quadrupole_coupling_size_MHz": 4.41, "highest_NQR_line_MHz": 1.32}}}, "ground_state": {"method": "r²SCAN", "program": "dft", "energy_above_hull_meV_per_atom": 99, "magnetic_order": "ferrimagnetic", "kind_of_order_is_decided_in_this_method": false}, "notes_on_the_results": {"notes": ["By Löwdin's projections, O2's p orbital along the axis of Vzz holds 1.43 electrons, and the two across it 1.69 each on average; O3's p orbital along the axis of Vzz holds 1.40 electrons, and the two across it 1.72 each on average; O4's p orbital along the axis of Vzz holds 1.40 electrons, and the two across it 1.68 each on average. These counts move charge from anions to cations, so they compare only between sites with like neighbours, and to about 0.03 electron. In our tests such counts followed large changes of a gradient, but not always those of about 10%.", "The gradients are those of the magnetic state, whose order, uneven filling of the orbitals or slight distortion can give a site a gradient or an asymmetry that the structure's symmetry forbids. Where it makes a site's atoms differ, the largest is given. Vzz runs from +9.0 to +11.9 at O3, from +6.89 to +7.12 at O6, from −5.45 to +5.85 at Sr1 and from −11.0 to −10.2 at Sr2. An NQR line leaves out the hyperfine field of that order, which would split it.", "Where the asymmetry is near 1, Vzz's sign and axis say little.", "The remaining notes are on the crystal's structure and ground state.", "The magnetic order is undecided, since the lowest states are too close to rank with confidence.", "A distortion to a lower symmetry strains the crystal by up to 0.4% and shifts atoms by up to 0.08 Å, which is averaged out in the structure that is given.", "Without a U, the gap in r²SCAN of a compound with moments on an open d shell can be several times too narrow.", "The ground state leaves out spin–orbit coupling, which is strong on Ru, and can change or remove the moments, and with them the order and any gap."]}, "run_times": {"this_property": ["r²SCAN single point with electric field gradients, 2 runs (46 atoms, spin-polarised): 5.8 min (80 k-points) and 17 min (150 k-points) on 16 vCPUs (AMD EPYC).", "r²SCAN single point (46 atoms, 150 k-points, spin-polarised): 22 min on 16 vCPUs (AMD EPYC).", "Together these used 12 vCPU-hours."]}}